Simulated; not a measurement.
{"formula": "Ce3Si2S8I", "space_group": "C2/c", "property": "band gap", "method": {"name": "HSE06, without phonons or spin–orbit coupling", "program": "dft", "known_error": "We have no test on such magnets, and in our tests on 44 magnetic insulators of 3d metals HSE06 missed the measured gap by 0.7 eV on average."}, "notes": ["Spin–orbit coupling, which is left out, splits a partly filled f shell, and may change this gap markedly.", "Coordinates of k are in the reciprocal axes of the conventional cell.", "The remaining notes are on the crystal's structure and ground state.", "r²SCAN leaves the 4f electron of trivalent Ce at the Fermi level, which can make an insulator a metal. A partly filled 4f shell has several states in r²SCAN, and a calculation can end in one that is up to 0.1 eV per atom above the lowest.", "r²SCAN can choose the wrong magnetic order, or give one to a crystal that really has none."], "values": {"band_gap_eV": 3.54, "gap_type": "direct", "valence_top_at": "Γ", "conduction_bottom_at": "Γ", "least_direct_gap_eV": 3.54, "band_gap_with_spin_orbit_eV": null}, "measured": ["Measured: band gap 2.92 eV (monoclinic)."], "structure": {"cell": {"a": 16.064, "b": 7.899, "c": 10.93, "beta": 97.71}, "sites": [["Ce", "4e", 0, 0.0963, 0.25], ["Ce", "8f", 0.1985, 0.3765, 0.6817], ["Si", "8f", 0.16, 0.0363, 0.0302], ["S", "8f", 0.0691, 0.1528, 0.5448], ["S", "8f", 0.1451, 0.2437, 0.1463], ["S", "8f", 0.1501, 0.098, 0.8407], ["S", "8f", 0.2187, 0.4313, 0.4146], ["I", "4e", 0, 0.5137, 0.25]], "relaxed_in": "r²SCAN", "starting_structure": "a measured one from the Crystallography Open Database"}, "ground_state": {"method": "r²SCAN", "program": "dft", "energy_above_hull_meV_per_atom": 0, "band_gap_eV": 0.94, "band_gap_with_spin_orbit_eV": 0.87, "magnetic_order": "ferrimagnetic"}, "notes_on_the_results": {"notes": ["Both edges belong to the majority spin.", "The conduction bands are as low at a point near k = (0.4, 0, 0.4), to within 0.01 eV.", "HSE06 with spin–orbit coupling isn't set up here for magnets. The change that the coupling makes in r²SCAN would leave a gap of 3.47 eV, but what it does to this partly filled shell there needn't hold in HSE06."]}, "run_times": {"this_property": ["HSE06 single point with band energies, with its SCF unconverged (28 atoms, 15 k-points, bands at 9 k-points, spin-polarised): 2.7 min on 32 vCPUs (AMD EPYC).", "HSE06 single point with band energies (28 atoms, 15 k-points, bands at 9 k-points, spin-polarised): 66 min on 32 vCPUs (AMD EPYC).", "Together these used 37 vCPU-hours."]}}